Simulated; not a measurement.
{"formula": "Rb4LiMn3F12", "space_group": "Im-3m", "property": "relaxed structure and formation energy", "method": {"name": "r²SCAN+U (U = 1.7 eV on Mn)", "program": "dft", "known_error": "On oxides and halides with a U in our tests, it missed measured formation enthalpies by 0.03 eV per atom and volumes by 1% on average. Its competing phases and elements may have used any of our builds. Put on one zero, their energies agreed within 0.13 meV per atom in nine of ten, but about one magnetic run in fifty ended in another state."}, "notes": ["A learned potential took the relaxation's first steps, and DFT finished it. No distortion of lower symmetry was looked for, except any that an order of spins or orbitals brings, so the crystal may be unstable against one.", "The hull is built from a list of measured and predicted phases of these elements, in the same method. Most of those were relaxed by a learned potential and then loosely by DFT, which in a few left the potential's cell as it was.", "The energies of the metals with a U, and of O₂, F₂ and Cl₂, each have a shift that is fitted to measured formation enthalpies.", "In our tests on fluorides of Cr and Co, the method favoured the metal's higher valence by about 0.2 eV per metal atom, which bears on the energy above the hull.", "The states at the Fermi level are averaged over about 0.1 eV.", "A label such as F1 counts that element's sites, in the structure's order.", "The formation energy is relative to bcc Rb, bcc Li, Mn's fitted energy and F₂'s fitted energy.", "Our list of phases has no other structure of this formula, so none was compared.", "A non-collinear magnetic order, of which none was calculated, may be lower.", "r²SCAN+U can choose the wrong magnetic order, or give one to a crystal that really has none."], "caution": "Some of these results are doubtful; see the notes after them.", "values": {"formation_energy_eV_per_atom": -3.023, "energy_above_hull_meV_per_atom": 16, "band_gap_eV": 0.0, "states_at_fermi_level_per_eV_per_atom": 0.2, "unenhanced_sommerfeld_coefficient_mJ_per_K2_per_mol_of_atoms": 0.46, "density_g_per_cm3": 4.25, "volume_Å3_per_atom": 14.49, "magnetic_order": "antiferromagnetic", "kind_of_order_is_decided_in_this_method": true, "net_moment_μB_per_formula_unit": 0.0, "dimensions_of_bonding": 3, "is_polar": false, "nearest_neighbours_Å": {"Mn–F": 2.0, "Li–F": 2.17, "Rb–F": 2.95}, "neighbours": {"Rb": "12 F at 2.95 Å [RbF₁₂ cuboctahedron]", "Li": "6 F at 2.17 Å [LiF₆ octahedron]", "Mn": "6 F (2 at 2.00 and 4 at 2.08 Å) [MnF₆ octahedron]", "F1": "2 Mn at 2.08 Å (180° apart) and 4 Rb at 2.95 Å", "F2": "1 Mn at 2.00 Å, 1 Li at 2.17 Å and 4 Rb at 2.95 Å"}, "shortest_distances_of_other_pairs_Å": {"Rb–Li": 3.61, "Rb–Mn": 3.61}, "lowest_mixture_of_other_formulas": [{"formula": "RbMnF3", "space_group": "Pm-3m", "share_of_atoms": 0.417, "formation_energy_eV_per_atom": -3.043, "structure_is_from": "the Materials Project"}, {"formula": "Rb4Mn3F12", "space_group": "I4_1/amd", "share_of_atoms": 0.317, "formation_energy_eV_per_atom": -3.014, "structure_is_by_analogy": true}, {"formula": "Rb3MnF6", "space_group": "I4_1/a", "share_of_atoms": 0.167, "formation_energy_eV_per_atom": -2.988, "structure_is_from": "our own calculations"}, {"formula": "LiF", "space_group": "Fm-3m", "share_of_atoms": 0.1, "formation_energy_eV_per_atom": -3.182, "structure_is_from": "the Materials Project"}], "energy_above_that_mixture_meV_per_atom": 16}, "structure": {"cell": {"a": 8.338}, "sites": [["Rb", "8c", 0.25, 0.25, 0.25], ["Li", "2a", 0, 0, 0], ["Mn", "6b", 0, 0.5, 0.5], ["F", "12d", 0.25, 0, 0.5], ["F", "12e", 0.2606, 0, 0]], "relaxed_in": "r²SCAN+U (U = 1.7 eV on Mn)", "before_relaxation": {"source": "a calculated one from the Alexandria database", "space_group": "Im-3m", "cell": {"a": 8.491}, "sites": [["Rb", "8c", 0.25, 0.25, 0.25], ["Li", "2a", 0, 0, 0], ["Mn", "6b", 0, 0.5, 0.5], ["F", "12d", 0.25, 0, 0.5], ["F", "12e", 0.2618, 0, 0]]}}, "notes_on_the_results": {"notes": ["Through its 6 F, Li shares corners with 6 Mn. Through its 6 F, Mn shares corners with 2 Li and 4 Mn (Mn–F–Mn 180°). That count leaves out Rb.", "In its magnetic order, a distortion strains the crystal by up to 2.0% and shifts atoms by up to 0.03 Å, which is averaged out in the structure that is given. Before that averaging, 2/3 of Mn has 6 F (2 at 1.99, 2 at 2.04 and 2 at 2.13 Å) and 1/3 has 6 F (2 at 2.01 and 4 at 2.08 Å).", "Occupations of the d shells' natural orbitals, out of 1 for each spin, with U = 1.7 eV on Mn: 2/3 of Mn, majority 1.00 × 3, 0.99, 0.78 and minority 0.11, 0.09, 0.04 × 2, 0.03; 1/3 of Mn, majority 1.00 × 3, 0.92, 0.88 and minority 0.10, 0.08, 0.04 × 2, 0.03.", "The electrons with a U may settle in several states, and this is the lowest that a search found in this cell.", "Its Fermi level lies about 0.3 eV below a gap of about 3.7 eV, with 2 holes between them for every 40 atoms. A functional without exact exchange, or a high symmetry, can spread out a carrier that the real crystal traps.", "The crystal comes out as a metal with its U, which suits insulators: a U favours moments, and an order of charges or orbitals that would open a gap can be missed."]}, "run_times": {"relaxation_and_ground_state": ["The learned potential PET-OMat, first guess at the structure, which DFT may not use (20 atoms): 7 s on 4 vCPUs (AMD EPYC).", "r²SCAN+U single point, 13 runs (spin-polarised): from 12 s (20 atoms, 32 k-points) to 42 s (40 atoms, 32 k-points, light settings) on 4 vCPUs (Intel Xeon), summing to 4.5 min.", "r²SCAN+U single point, 10 runs (spin-polarised): from 10 s (40 atoms, 3×3×3 k-mesh, light settings) to 2.6 min (40 atoms, 256 k-points) on 16 vCPUs (Intel Xeon), summing to 5.1 min.", "r²SCAN+U search for the lowest filling of the orbitals, 3 runs (spin-polarised, light settings): from 16 s to 30 s (both of those: 20 atoms, 2×2×2 k-mesh) on 4 vCPUs (Intel Xeon), summing to 73 s.", "r²SCAN+U relaxation, 4 runs (5×5×5 k-mesh, spin-polarised): from 13 s (20 atoms, 5 steps) to 72 s (40 atoms, 7 steps) on 16 vCPUs (Intel Xeon), summing to 2.3 min.", "r²SCAN+U single point with band energies (40 atoms, 256 k-points, bands at 61 k-points, spin-polarised): 2.2 min on 16 vCPUs (Intel Xeon).", "Together these used 3.0 vCPU-hours."]}}